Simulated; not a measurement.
{"formula": "Au6In2Ga", "space_group": "P-3m1", "property": "relaxed structure and formation energy", "method": {"name": "r²SCAN", "program": "dft", "known_error": "On alloys and other crystals with few anions or none in our tests, it missed measured formation enthalpies by 0.05 eV per atom and volumes by 1.5% on average. Its competing phases and elements may have used any of our builds. Put on one zero, their energies agreed within 0.13 meV per atom in nine of ten, but about one magnetic run in fifty ended in another state."}, "notes": ["A learned potential took the relaxation's first steps, and DFT finished it. No distortion of lower symmetry was looked for, except any that an order of spins or orbitals brings, so the crystal may be unstable against one.", "The values with spin–orbit coupling rest on a further run, with no atom moved. All the others leave it out.", "The hull is built from a list of measured and predicted phases of these elements, in the same method. Most of those were relaxed by a learned potential and then loosely by DFT, which in a few left the potential's cell as it was.", "In our tests the cohesive energies of 22 transition metals missed by 0.4 eV per atom on average, and a compound carries its elements' errors in proportion.", "The states at the Fermi level are averaged over about 0.1 eV.", "The formation energy is relative to fcc Au, tetragonal In and α-Ga.", "Our list of phases has no other structure of this formula, so none was compared."], "values": {"formation_energy_eV_per_atom": -0.103, "energy_above_hull_meV_per_atom": 75, "cohesive_energy_eV_per_atom": 3.23, "band_gap_eV": 0.0, "states_at_fermi_level_per_eV_per_atom": 0.33, "unenhanced_sommerfeld_coefficient_mJ_per_K2_per_mol_of_atoms": 0.78, "density_g_per_cm3": 12.9, "volume_Å3_per_atom": 21.19, "magnetic_order": "none", "formation_energy_with_spin_orbit_eV_per_atom": -0.108, "band_gap_with_spin_orbit_eV": 0.0, "states_at_fermi_level_with_spin_orbit_per_eV_per_atom": 0.32, "dimensions_of_bonding": 3, "is_polar": false, "nearest_neighbours_Å": {"Au–Ga": 2.59, "Au–In": 2.84}, "neighbours": {"Au": "1 Ga at 2.59 Å, 6 Au (2 at 2.80, 2 at 2.88 and 2 at 3.30 Å) and 3 In (2 at 2.84 and 1 at 3.15 Å)", "In": "9 Au (6 at 2.84 and 3 at 3.15 Å)", "Ga": "6 Au at 2.59 Å"}, "shortest_distances_of_other_pairs_Å": {"In–Ga": 3.91}, "lowest_mixture_of_other_formulas": [{"formula": "Au10In3", "space_group": "P6_3/m", "share_of_atoms": 0.516, "formation_energy_eV_per_atom": -0.131, "structure_is_from": "the Materials Project"}, {"formula": "Au3Ga2", "space_group": "Pnma", "share_of_atoms": 0.278, "formation_energy_eV_per_atom": -0.187, "structure_is_from": "Alexandria"}, {"formula": "AuIn", "space_group": "Cmcm", "share_of_atoms": 0.206, "formation_energy_eV_per_atom": -0.28, "structure_is_from": "our own calculations"}], "energy_above_that_mixture_meV_per_atom": 75}, "structure": {"cell": {"a": 5.677, "c": 6.831}, "sites": [["Au", "6i", 0.1688, 0.8312, 0.2909], ["In", "2d", "1/3", "2/3", 0.687], ["Ga", "1a", 0, 0, 0]], "relaxed_in": "r²SCAN", "before_relaxation": {"source": "a calculated one from the Alexandria database", "space_group": "P-3m1", "cell": {"a": 5.737, "c": 6.947}, "sites": [["Au", "6i", 0.1687, 0.8313, 0.2937], ["In", "2d", "1/3", "2/3", 0.6884], ["Ga", "1a", 0, 0, 0]]}}, "notes_on_the_results": {"notes": ["No lower state came from starting with parallel spins."]}, "run_times": {"relaxation_and_ground_state": ["The learned potential PET-MAD, first guess at the structure, which DFT may not use (9 atoms): 17 s on 4 vCPUs (AMD EPYC).", "r²SCAN single point, 5 runs (9 atoms): from 7 s (180 k-points, light settings) to 17 s (486 k-points) on 4 vCPUs (AMD EPYC), summing to 60 s.", "r²SCAN relaxation (9 atoms, 243 k-points, 6 steps): 8 s on 16 vCPUs (AMD EPYC).", "r²SCAN single point with band energies (9 atoms, 288 k-points, bands at 131 k-points): 12 s on 16 vCPUs (AMD EPYC).", "r²SCAN single point with density of states (9 atoms, 5×5×5 k-mesh, 10×10×10 k-mesh for the density of states): 19 s on 4 vCPUs (AMD EPYC).", "r²SCAN+SOC single point with density of states (9 atoms, 5×5×5 k-mesh, 10×10×10 k-mesh for the density of states): 20 s on 16 vCPUs (AMD EPYC).", "Together these used 17 vCPU-minutes."]}}